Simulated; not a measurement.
{"formula": "NaTbO2", "space_group": "I4_1/amd", "property": "infrared spectrum", "method": {"name": "r²SCAN, from the harmonic vibrations at Γ and the Born charges", "program": "our DFT code", "known_error": "In our tests of r²SCAN on 200 measured infrared and Raman lines of 41 crystals, half of the frequencies were within 1.6% and nine in ten within 7%, soft ones worst, but no intensity was compared with a measurement; none of those tests used our PAW files with 4f in the core."}, "notes": ["Only a few kinds of bond are examined in naming a mode's motion, so it may also stretch others.", "The lines are at their harmonic, transverse frequencies. Stability away from Γ wasn't calculated. Intensities are areas, averaged over directions and for a mole of the formula as it's written. A relative one has the largest as 100, and is null where symmetry forbids the line. Brackets give the direction of the field that is absorbed. Only the main shares of the kinetic energy are given.", "The remaining notes are on the crystal's structure and ground state.", "Tb is calculated as trivalent, with its 4f electrons held in the core, so their moment and levels are left out. Its PAW file is pslibrary's, regenerated with an added f projector that was set by agreement with VASP.", "Tb's filled 4f level can really lie above the anions' bands, and narrow the gap greatly.", "The gap in r²SCAN is usually too narrow, unless a real 4f level lies inside it."], "caution": "The crystal's structure or ground state is in some doubt; see the notes after the results.", "values": {"infrared_active_lines": 5, "strongest_line_cm-1": 310, "its_intensity_km_per_mol": 1490, "total_intensity_km_per_mol": 2705, "highest_polar_longitudinal_frequency_cm-1": 577, "lines": [{"frequency_cm-1": 78, "symmetry": "A2u (∥ c)", "relative_intensity": 8, "raman_active": false, "kinetic_energy": "Na 88%"}, {"frequency_cm-1": 108, "symmetry": "B1g", "relative_intensity": null, "raman_active": true, "kinetic_energy": "Na 84%"}, {"frequency_cm-1": 117, "symmetry": "Eg", "relative_intensity": null, "raman_active": true, "kinetic_energy": "Tb 91%"}, {"frequency_cm-1": 200, "symmetry": "B1g", "relative_intensity": null, "raman_active": true, "kinetic_energy": "Tb 88%"}, {"frequency_cm-1": 225, "symmetry": "Eg", "relative_intensity": null, "raman_active": true, "kinetic_energy": "Na 55%, O 36%"}, {"frequency_cm-1": 226, "symmetry": "Eu (⊥ c)", "relative_intensity": 25, "raman_active": false, "kinetic_energy": "Na 45%, O 31%, Tb 25%"}, {"frequency_cm-1": 289, "symmetry": "A2u (∥ c)", "relative_intensity": 47, "raman_active": false, "kinetic_energy": "O 79%, Tb 20%", "motion": "stretches Tb–O"}, {"frequency_cm-1": 310, "symmetry": "Eu (⊥ c)", "relative_intensity": 100, "raman_active": false, "kinetic_energy": "O 63%, Na 36%", "motion": "stretches Tb–O"}, {"frequency_cm-1": 339, "symmetry": "Eg", "relative_intensity": null, "raman_active": true, "kinetic_energy": "O 60%, Na 40%", "motion": "stretches Na–O"}, {"frequency_cm-1": 378, "symmetry": "Eu (⊥ c)", "relative_intensity": 0, "raman_active": false, "kinetic_energy": "O 91%", "motion": "stretches Na–O"}, {"frequency_cm-1": 402, "symmetry": "A1g", "relative_intensity": null, "raman_active": true, "kinetic_energy": "O 100%", "motion": "stretches Tb–O"}, {"frequency_cm-1": 403, "symmetry": "Eg", "relative_intensity": null, "raman_active": true, "kinetic_energy": "O 100%", "motion": "stretches Tb–O"}, {"frequency_cm-1": 409, "symmetry": "B1g", "relative_intensity": null, "raman_active": true, "kinetic_energy": "O 95%", "motion": "stretches Tb–O"}, {"frequency_cm-1": 420, "symmetry": "B2u", "relative_intensity": null, "raman_active": false, "kinetic_energy": "O 100%", "motion": "stretches Tb–O"}]}, "structure": {"origin_choice": 2, "cell": {"a": 4.612, "c": 10.349}, "sites": [["Na", "4a", 0, 0.75, 0.125], ["Tb", "4b", 0, 0.25, 0.375], ["O", "8e", 0, 0.25, 0.1529]], "relaxed_in": "r²SCAN", "starting_structure": "a calculated one from the Materials Project"}, "ground_state": {"method": "r²SCAN", "program": "our DFT code", "energy_above_hull_meV_per_atom": 0, "magnetic_order_without_4f_moments": "none"}, "notes_on_the_results": {"notes": ["By symmetry, the optical modes are A1g + 3B1g + 4Eg, seen in Raman spectra alone; 2A2u + 3Eu, seen in infrared spectra alone; and B2u, seen in neither.", "The Born charges, as means over directions and each element's atoms, are 1.02 for Na, 3.77 for Tb and −2.39 for O. A line's dipole needn't follow from the mean Born charges, since their principal values run from −3.35 to −1.43 for O.", "The remaining notes are on the crystal's structure and ground state.", "Only estimates put some other structures of this formula higher, so one may still be lower. They rest on stored DFT results in VASP's r²SCAN, shifted by a fit to the scale of our DFT code's r²SCAN. Only the shift depends on structures that a learned potential relaxed."]}, "run_times": {"this_property": ["Our DFT code, r²SCAN DFPT Γ-point phonons, permittivity and Born charges with their ground state (8 atoms, 75 k-points, 144-point k-mesh for the field's response in a reduced basis, 672-point k-mesh for the sum of the electric susceptibility): 2.9 min on 4 vCPUs (AMD EPYC)."]}}